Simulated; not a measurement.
{"formula": "CdMn3I8", "space_group": "R-3m", "property": "orbital make-up of the electronic states", "method": {"name": "r²SCAN+U+rVV10 (U = 1.7 eV on Mn), with Löwdin's projections of the states", "program": "our DFT code", "known_error": "In our tests on eleven compounds of Cr to Ni, VASP's U, which acts on other orbitals than our DFT code's, gave the d states 1 to 9 points more of the valence edge, in one made the lowest empty state another band's, and moved the d states' centre up by up to 0.4 eV and the anion's p down by up to 0.6 in the five where those were compared, while another choice of orbitals often changes a share by 10 to 60% of itself."}, "notes": ["Our DFT code projects the states on free atoms' orbitals, made orthogonal by Löwdin's method, and our own script averages over energy, so counts and shares are approximate.", "A shell's centre is the mean energy of the middle 80% of its filled states, over all its element's atoms, and its marks are the means around their 10% and 90% points. Its count includes its share of the bonds, so a formally empty shell has one too.", "In our tests against measurement (in arXiv:1505.05245 and arXiv:2007.11150), r²SCAN put the d states of Zn and Cd 1.6 to 3.2 eV too high.", "Energies are from the valence-band top, and states are counted down to −12 eV, or −17 for Cd 4d and I 5p. A shell may have gaps between its marks, so its centre is a mean and needn't be a level. Weight in a distant band can pull a mark far out, and the centre too.", "The U lowers the filled states of the shell that it acts on and raises the empty ones, so these figures depend on its size.", "The shares of the highest filled and the lowest empty state are means over any states that are degenerate with them. Those within 0.3 eV can differ, since a flatter band nearby can outweigh that state.", "These states are calculated without spin–orbit coupling, which would split I 5p.", "The remaining notes are on the crystal's structure and ground state.", "In our tests on five chlorides and bromides, the gap in r²SCAN with a U was up to 1.5 eV too narrow.", "With spin–orbit coupling a gap in r²SCAN+U+rVV10 is usually too narrow, so it needn't be nearer the real one than the gap without.", "r²SCAN+U+rVV10 can choose the wrong magnetic order, or give one to a crystal that really has none."], "caution": "Some of these results are doubtful; see the notes after them.", "values": {"filled_shells": {"Cd 4d": {"electrons_per_atom": 10.0, "centre_eV": -8.03, "lower_mark_eV": -8.1, "upper_mark_eV": -8.0}, "Mn 3d": {"electrons_per_atom": 5.2, "centre_eV": -3.87, "lower_mark_eV": -4.4, "upper_mark_eV": -1.9}, "I 5p": {"electrons_per_atom": 5.5, "centre_eV": -1.89, "lower_mark_eV": -3.8, "upper_mark_eV": -0.5}}, "shares_within_0.3_eV_of_the_valence_band_top_percent": {"I 5p": 88, "Mn 3d": 11, "the rest": 1}, "shares_within_0.3_eV_of_the_conduction_band_bottom_percent": {"I 5p": 21, "Mn 3d": 15, "the rest": 63}, "shares_of_the_highest_filled_state_percent": {"I 5p": 88, "Mn 3d": 12, "the rest": 1}, "shares_of_the_lowest_empty_state_percent": {"I 5p": 22, "Mn 3d": 10, "the rest": 68}}, "structure": {"cell": {"a": 8.344, "c": 20.62}, "sites": [["Cd", "3a", 0, 0, 0], ["Mn", "9e", 0.5, 0, 0], ["I", "6c", 0, 0, 0.2526], ["I", "18h", 0.1635, 0.8365, 0.5849]], "relaxed_in": "r²SCAN+U+rVV10 (U = 1.7 eV on Mn)", "starting_structure": "a calculated one from the Alexandria database"}, "ground_state": {"method": "r²SCAN+U+rVV10", "program": "our DFT code", "energy_above_hull_meV_per_atom": 2, "magnetic_order": "antiferromagnetic"}, "notes_on_the_results": {"notes": ["The rest of the states lies in shells that aren't named, such as most elements' outer s, or in no orbital, as between the atoms. At the conduction-band bottom it is so large that the named shells are a poor description. Most metals' empty p shells aren't projected on, so their neighbours' counts and shares take in part of that weight.", "The remaining notes are on the crystal's structure and ground state.", "The crystal's relaxation began in space group C2/m with 12 atoms in the primitive cell, and ended within 0.03 Å of the higher symmetry of space group R-3m.", "The ground state's band edges weren't searched for again with spin–orbit coupling, so its gap with that may be too wide."]}, "run_times": {"this_property": ["Our DFT code, r²SCAN+U+rVV10 single point with density of states (24 atoms, 48 k-points, 256-point k-mesh for the density of states, spin-polarised): 1.7 min on 16 vCPUs (AMD EPYC)."]}}